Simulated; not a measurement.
{"formula": "As3P", "space_group": "Cmcm", "property": "electric field gradients and quadrupole couplings", "method": {"name": "r²SCAN", "program": "dft", "known_error": "In our tests on 74 crystals, 83 quadrupole couplings of various elements lay typically 10% from the measured ones, and within 25% four times in five, though small ones can be far off."}, "notes": ["The gradients are for atoms at rest. Vzz is the tensor's principal value of largest size. A coupling is the size of eQVzz/h, for the isotope's tabulated quadrupole moment Q (Stone, IAEA, INDC(NDS)-0833, 2021). A site's number counts its element's sites in the structure's order."], "caution": "Some of these results are doubtful; see the notes after them.", "values": {"sites": {"As1": {"Vzz_1e21_V_per_m2": -4.23, "asymmetry": 0.24, "Vzz_axis": "along b", "isotope": "75As", "quadrupole_coupling_size_MHz": 31.8, "highest_NQR_line_MHz": 16.1}, "As2": {"Vzz_1e21_V_per_m2": -4.15, "asymmetry": 0.59, "Vzz_axis": "along b", "isotope": "75As", "quadrupole_coupling_size_MHz": 31.2, "highest_NQR_line_MHz": 16.5}, "P": {"Vzz_1e21_V_per_m2": -2.48, "asymmetry": 0.61}}}, "structure": {"cell": {"a": 7.184, "b": 8.588, "c": 5.42}, "sites": [["As", "4c", 0, 0.2275, 0.25], ["As", "8g", 0.2455, 0.5334, 0.25], ["P", "4c", 0, 0.7144, 0.25]], "relaxed_in": "r²SCAN", "starting_structure": "a calculated one from the Alexandria database"}, "ground_state": {"method": "r²SCAN", "program": "dft", "energy_above_hull_meV_per_atom": 77, "magnetic_order": "none"}, "notes_on_the_results": {"notes": ["By Löwdin's projections, As1's p orbital along the axis of Vzz holds 1.09 electrons, and the two across it 1.03 each on average; As2's p orbital along the axis of Vzz holds 1.09 electrons, and the two across it 1.04 each on average. These counts move charge from anions to cations, so they compare only between sites with like neighbours, and to about 0.03 electron. In our tests an imbalance of under 0.2 electron followed the gradient poorly.", "At P, a coarser mesh of k-points may change the gradient by up to a quarter, or by 0.04 × 10²¹ V/m² where it is small."]}, "run_times": {"this_property": ["r²SCAN single point with electric field gradients, 2 runs (8 atoms): 10 s (1,134 k-points) and 15 s (2,496 k-points) on 16 vCPUs (AMD EPYC).", "r²SCAN single point (8 atoms, 576 k-points): 26 s on 4 vCPUs (AMD EPYC).", "Together these used 8.4 vCPU-minutes."]}}